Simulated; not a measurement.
{"formula": "KSrScBr6", "space_group": "P-31c", "property": "refractive index and optical absorption", "method": {"name": "r²SCAN+rVV10 by independent particles, moved to HSE06's gap, without excitons, local fields, phonons or spin–orbit coupling", "program": "dft", "known_error": "In our tests on 54 crystals with direct gaps over 1.2 eV, it missed the refractive index measured below the gap by 3% on average, while Abbe numbers were about a quarter too high, and absorption near the edge was often only half the measured."}, "notes": ["The onsets rest on HSE06's gap, which is too narrow in such halides, and leave out excitons, which lower a real edge and so take back part of that error. In our tests on five, that gap lay from 1.5 eV under the measured edge of absorption to 0.3 above it.", "The remaining notes are on the crystal's structure and ground state.", "The gap of a halide in r²SCAN+rVV10 is typically 25 to 35% too narrow, by our tests."], "caution": "Some of these results are doubtful; see the notes after them.", "values": {"refractive_index_at_long_wavelengths": 1.75, "electronic_permittivity": 3.08, "refractive_index_at_589_nm": 1.79, "refractive_index_at_589_nm_by_polarisation": {"across c": 1.8, "along c": 1.78}, "birefringence_at_long_wavelengths": 0.014, "birefringence_at_589_nm": 0.015, "abbe_number": 27, "onset_of_direct_absorption_at_1_per_μm_eV": 4.79, "onset_above_band_gap_eV": 0.03, "onset_of_direct_absorption_at_10_per_μm_eV": 4.83, "direct_absorption_at_589_nm_per_μm": 0, "efficiency_of_an_ideal_solar_cell_0.5_μm_thick_by_direct_absorption_percent": 0.0}, "structure": {"cell": {"a": 7.444, "c": 13.162}, "sites": [["K", "2b", 0, 0, 0], ["Sr", "2c", "1/3", "2/3", 0.25], ["Sc", "2d", "2/3", "1/3", 0.25], ["Br", "12i", 0.0381, 0.3839, 0.6315]], "relaxed_in": "r²SCAN+rVV10", "starting_structure": "a calculated one from the Alexandria database"}, "ground_state": {"method": "r²SCAN+rVV10", "program": "dft", "energy_above_hull_meV_per_atom": 36, "magnetic_order": "none"}, "notes_on_the_results": {"notes": ["Every transition is moved up by 1.03 eV, which makes the least direct gap 4.79 eV, as in HSE06. The band gap in HSE06 is 4.76 eV, and without phonons nothing is absorbed between the two.", "The transition across r²SCAN+rVV10's least direct gap, at Γ, is weak: its Kane energy 2|p|²/m is 0.40 eV, as a mean over polarisations (0.00 across c and 1.2 along c). The first transition at that point whose mean Kane energy is 1 eV or more lies 0.32 eV higher. But absorption is strong just above that gap, so the transition across the least direct gap doesn't describe the edge.", "Up to 12 eV, the mean ε₂, smoothed by 0.1 eV, has 5 peaks, of which the lowest in energy and the most prominent are 3.2 at 5.4 eV, 3.0 at 6.6 eV, 3.8 at 7.8 eV and 4.0 at 9.6 eV.", "Spin–orbit coupling, which is left out, narrows the band gap by 0.10 eV, and may move the onsets by as much."]}, "run_times": {"this_property": ["HSE06 single point with band energies (18 atoms, 12 k-points, bands at 2 k-points): 29 s on 16 vCPUs (Intel Xeon).", "r²SCAN+rVV10 single point with independent-particle optics (18 atoms, 48 k-points, 200 bands, k·p interpolation between the k-points): 2.2 min on 4 vCPUs (Intel Xeon).", "r²SCAN+rVV10 single point with independent-particle optics (18 atoms, 48 k-points, 1 k-point for the optics, 70 empty bands): 63 s on 4 vCPUs (Intel Xeon).", "Together these used 21 vCPU-minutes."]}}